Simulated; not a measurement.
{"formula": "MgNbAu2", "space_group": "P4/mmm", "property": "orbital make-up of the electronic states", "method": {"name": "r²SCAN, with Löwdin's projections of the states", "program": "our DFT code", "known_error": "In our tests on 61 crystals, our DFT code and VASP agreed within 0.05 eV on a centre and 1 point on a share nine times in ten, but another choice of orbitals often changes a share by 10 to 60% of itself, and typically moves a centre by 0.1 eV, or by 0.3 for an early metal's d and 0.7 for a metal's p."}, "notes": ["Our DFT code projects the states on free atoms' orbitals, made orthogonal by Löwdin's method, and our own script averages over energy, so counts and shares are approximate.", "A shell's centre is the mean energy of the middle 80% of its filled states, over all its element's atoms, and its marks are the means around their 10% and 90% points. Its count includes its share of the bonds, so a formally empty shell has one too.", "Energies are from the Fermi level, and states are counted down to −12 eV, or −17 for Nb 4d. A shell may have gaps between its marks, so its centre is a mean and needn't be a level. Weight in a distant band can pull a mark far out, and the centre too.", "Densities of states are of both spins, and are converged to about 5%, except beside narrow peaks and in dips. Those at the Fermi level are averaged over about 0.1 eV, so beside a steep edge they take in its tail.", "The rest of the states lies in shells that aren't named, such as most elements' outer s, or in no orbital, as between the atoms. Most metals' empty p shells aren't projected on, so their neighbours' counts and shares take in part of that weight.", "These states are calculated without spin–orbit coupling, which would split Au 5d."], "values": {"filled_shells": {"Nb 4d": {"electrons_per_atom": 4.4, "centre_eV": -2.18, "lower_mark_eV": -6.0, "upper_mark_eV": -0.3}, "Au 5d": {"electrons_per_atom": 9.7, "centre_eV": -5.18, "lower_mark_eV": -6.3, "upper_mark_eV": -3.5}}, "states_at_the_fermi_level_per_eV_per_atom": 0.66, "mean_states_per_eV_per_atom_in_ranges_from_the_fermi_level": {"−1.5 to 0 eV": 0.62, "−0.3 to 0 eV": 0.65, "0 to 0.3 eV": 0.59, "0 to 1.5 eV": 0.48}, "shares_at_the_fermi_level_percent": {"Nb 4d": 61, "Au 5d": 11, "the rest": 28}, "states_at_the_fermi_level_per_eV_per_atom_of_its_element": {"Nb 4d": 1.62, "Au 5d": 0.15}}, "structure": {"cell": {"a": 2.994, "c": 7.752}, "sites": [["Mg", "1a", 0, 0, 0], ["Nb", "1b", 0, 0, 0.5], ["Au", "2h", 0.5, 0.5, 0.2454]], "relaxed_in": "r²SCAN", "starting_structure": "a calculated one from the Alexandria database"}, "ground_state": {"method": "r²SCAN", "program": "our DFT code", "energy_above_hull_meV_per_atom": 77, "magnetic_order": "none"}, "notes_on_the_results": {"notes": ["Within 1.5 eV of the Fermi level the density of states, per eV and atom and averaged over about 0.1 eV, is highest (0.71) at −1.05 eV. It stays above half of that from −2.18 to +0.53 eV, which reaches beyond those 1.5 eV. Within 1.5 eV of the Fermi level it is lowest (0.35) at +0.55 eV."]}, "run_times": {"this_property": ["Our DFT code, r²SCAN single point with density of states (4 atoms, 720 k-points, 4,356-point k-mesh for the density of states): 30 s on 4 vCPUs (Intel Xeon)."]}}